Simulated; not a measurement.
{"film": "amorphous InGaZnO₄", "defect": "one H in an oxygen vacancy", "method": "Plane-wave PAW DFT in VASP 6.6.1, with the potentials In_d, Ga_d_GW, Zn, O and H, at 450 eV, in a periodic amorphous cell of about 72 metal atoms, made self-consistent at the one k-point (¼, ¼, ¼). Each run begins with a rough one in PBEsol, which in a charged cell gives a BRMIX warning, as it starts from neutral atoms. Every run is a single point at a structure that r²SCAN relaxed in our DFT code, in a cell that a learned potential had quenched. A defect's structure is a minimum from a search about one site. It needn't be the lowest there, nor its charge the stable one. The cell has one defect for about 100 O, and a uniform background cancels any charge. Its O are matched to the perfect film's by the least movement, which also names any vacant site, and a distance from the defect is from the nearest of that site and its H. r²SCAN and LAK are meta-GGAs, and HSE06 is a screened hybrid. A shift is a core electron's binding energy, as XPS sees it, less its element's mean in the perfect cell. An initial-state shift has no hole, and is that of the depth of r²SCAN's 1s level, for the metals too. A shift with the hole comes from the cost in total energy of taking an electron from one atom's O 1s, In 3d, Ga 2p or Zn 2p shell and out of the cell, while the valence electrons relax, without spin, and the atoms and the other core electrons are held. That cost less the 1s level's depth is set against its mean over eight O, or two atoms of that metal, drawn at random from the perfect cell, and the difference is added to the initial-state shift. A defect's cell is aligned with the perfect one on the levels of the half of the atoms that lie furthest from the defect. The atoms described are any hydroxyl's O, the nearest metal to any H on metal and, where electrons are trapped, the nearby metal or pair of metals whose spheres gain most s electrons in r²SCAN. Beside an H, those must also match the metals that hold the electrons in our DFT code. If that leaves no O or no metal, the most changed one is added, which is that within 4 Å whose 1s level the defect moves most, up or down. In, Ga and Zn count as bonded to O within 2.65, 2.35 and 2.5 Å, and to H within 2.45, 2.2 and 2.25, and H to O within 1.3.", "film's_making": "The film is modelled by 8 cubic, periodic and stoichiometric cells of 168 atoms, with no surface and no hydrogen of their own. A learned potential cooled each from a melt, at 10 K/ps from 1,900 to 700 K, at no pressure. r²SCAN relaxed the cells to zero pressure, though a cube keeps a shear stress of about 1 GPa, and aged them: it put a vacancy (neutral, and +2) or a proton at each O, or a hydride beside each metal atom, relaxed, undid that and relaxed again, and kept any form that was over 0.04 eV lower with no O–O or metal–metal bond. A wider search can still find lower ones. A sputtered or ALD film isn't made so, and its structure may differ.", "known_errors": "An initial-state shift can have the wrong sign beside a defect: in our first 450 or so defects, r²SCAN's hole added 0.4 to 1.0 eV at a hydroxyl, and took 0.3 to 1.0 eV from a metal with trapped electrons, 0.2 ± 0.1 from a hydride's metal and 0.1 ± 0.2 from an O beside a vacancy. Beside a charged defect that was alone, with no free carriers, the shifts would be roughly 0.2 eV higher for each positive charge and lower for each negative one, which can be 100% of them, and that isn't added. The few drawn atoms leave the zero of the shifts with a hole unsure by about 0.04 eV, or 8% of a shift of 0.5 eV. In five defects' cells, a cutoff of 600 eV or four k-points moved r²SCAN's shifts by at most 0.01 eV, or 2% of their mean size. Between gases, such shifts were within about 5% of those of PySCF with all electrons, though each metal had only two or three gases. No larger cell was tried, and no second code has repeated a film.", "lab_check": "Against hydroxyls' measured O 1s shifts in eight crystalline hydroxides and oxyhydroxides, r²SCAN's were 14% (0.16 eV) off on average, mostly too small, which passes our bar of 25%. LAK's and HSE06's were 12% off. In amorphous InGaZnO₄, ZnGa₂O₄ and ZnAl₂O₄, seven separations of O 1s from a metal's line, less the same in that metal's own oxide, were 92% (0.23 eV) off in r²SCAN, which misses that bar, though the sources themselves scatter by 0.1 to 0.3 eV. The shifts of metal–metal bonds in GaSe and InSe had the right sign and were 33% too small, but are too few for a test. No shift at a vacancy or a hydride was checked.", "series": "XPS shifts: single H atoms in oxygen vacancies in amorphous InGaZnO₄", "cell": {"name": "cell 2, site 136, from a later search", "atoms_with_no_defect": "In24 Ga24 Zn24 O96", "side_Å": 12.93, "film's_density_g/cm³": 5.84}, "charge": "−1", "hydrogen_is": "H on metal", "metals_about_the_vacant_site_in_the_perfect_film": "GaZn2", "atoms_within_4_Å_of_the_defect_or_described_below,_by_their_numbers_in_this_cell,_xyz_in_Å": "the vacant site: 1.46 0.85 -1.30; H 167: 0.00 0.00 0.00; Zn 71: 1.63 -0.24 -0.41; Ga 32: 2.04 0.51 -2.78; Zn 51: -1.06 1.22 -0.09; O 92: 2.10 -0.59 1.48; O 138: -1.86 -0.16 -1.92; O 165: 1.07 -2.13 -1.37; O 114: -0.68 2.19 1.61; O 82: -2.76 0.32 0.80; Zn 49: -0.71 -1.60 -2.34; O 77: 0.81 0.52 -4.20; O 123: 2.13 3.39 0.53; O 113: 2.76 -1.18 -3.42; O 121: 3.67 1.39 -3.61; Ga 25: -1.73 1.02 2.60; O 133: -1.65 2.54 -1.43; O 160: -1.75 -2.76 -0.97; In 15: -3.18 -1.23 -0.56; O 122: 0.14 -2.96 1.88; Ga 39: 1.52 -1.92 2.55; O 101: -1.50 -0.76 3.14; Zn 52: 4.48 2.54 -2.26; In 10: 0.08 -3.58 -0.12; O 152: 4.34 -1.10 -0.35; Zn 65: 1.03 2.74 2.17; Ga 45: -2.50 1.38 -2.59; Ga 43: 2.44 -2.69 -2.50; Ga 35: 3.88 2.96 0.95; O 95: 4.63 1.30 1.10", "about_this_form": ["Its H is bonded as at charge +1, and metals nearby trap the two further electrons. Except in Ga-rich films with no In, such forms nearly always lie over their site's form at +1 in HSE06, even with the Fermi level at the conduction edge."], "atoms": [{"line": "O 1s of atom 152", "is": "the most changed O within 4 Å", "neighbours_(and_how_many_O_each_metal_has)": "Ga at 1.77 Å (4 O), Ga at 1.82 Å (4 O)", "from_the_defect_Å": 3.6, "in_the_perfect_film": "Ga at 1.80 Å (4 O), Ga at 1.87 Å (4 O), Zn at 2.06 Å (4 O)", "moved_from_there_Å": 0.15, "initial-state_shift_in_r²SCAN_eV": -0.49, "of_which_the_change_from_the_perfect_film_eV": -0.74, "shift_with_the_hole_eV": {"r²SCAN": -0.18, "LAK": -0.15, "HSE06": -0.2}}, {"line": "Zn 2p of atom 51", "is": "the nearest metal to an H on metal", "neighbours": "O at 1.96, 1.99, 2.12 and 2.43 Å; H at 1.62 Å; nearest metal Ga at 2.78 Å", "from_the_defect_Å": 1.62, "in_the_perfect_film": "O at 1.91, 1.96, 1.99 and 2.24 Å; nearest metal Ga at 2.90 Å", "moved_from_there_Å": 0.98, "initial-state_shift_in_r²SCAN_eV": -0.11, "of_which_the_change_from_the_perfect_film_eV": 0.0, "shift_with_the_hole_eV": {"r²SCAN": -0.42, "LAK": -0.47, "HSE06": -0.46}}, {"line": "Ga 2p of atom 32", "is": "a metal with a share of the trapped electrons", "neighbours": "O at 1.88, 1.95 and 2.03 Å; nearest metal Zn at 2.51 Å", "from_the_defect_Å": 1.62, "in_the_perfect_film": "O at 1.82, 1.83, 1.85 and 1.88 Å; nearest metal Zn at 3.05 Å", "moved_from_there_Å": 0.28, "s_electrons_gained_in_r²SCAN": 0.16, "initial-state_shift_in_r²SCAN_eV": -0.28, "of_which_the_change_from_the_perfect_film_eV": -0.13, "shift_with_the_hole_eV": {"r²SCAN": -0.73, "LAK": -0.72, "HSE06": -0.79}}, {"line": "Zn 2p of atom 71", "is": "a metal with a share of the trapped electrons", "neighbours": "O at 1.98 and 2.19 Å; H at 1.70 Å; nearest metal Ga at 2.51 Å", "from_the_defect_Å": 1.42, "in_the_perfect_film": "O at 1.90, 1.93, 2.06 and 2.14 Å; nearest metal Ga at 3.03 Å", "moved_from_there_Å": 0.69, "s_electrons_gained_in_r²SCAN": 0.07, "initial-state_shift_in_r²SCAN_eV": 0.67, "of_which_the_change_from_the_perfect_film_eV": 0.56, "shift_with_the_hole_eV": {"r²SCAN": -0.07, "LAK": -0.14, "HSE06": -0.13}}], "other_atoms_within_4_Å": {"columns": "the atom (and its neighbours), its distance from the defect in Å, its initial-state shift in r²SCAN, and the change in that from the perfect film, in eV", "rows": ["O 92 (GaZn2) 2.63 -0.33 -0.15", "O 138 (InGaZn2) 2.68 -0.27 -0.46", "O 165 (InGaZn2) 2.75 0.33 -0.21", "O 114 (GaZn2) 2.80 -0.46 -0.08", "O 82 (InGaZn2, was InGaZn) 2.89 -0.49 0.30", "Zn 49 (4 O) 2.92 0.08 -0.19", "O 77 (GaZn2) 2.99 -0.41 -0.43", "O 123 (Ga2Zn) 3.20 0.16 0.07", "O 113 (Ga2Zn) 3.21 -0.26 -0.63", "O 121 (InGaZn2, was InGaZn) 3.24 0.41 0.14", "Ga 25 (5 O) 3.29 -0.50 0.18", "O 133 (InGaZn) 3.35 0.08 0.06", "O 160 (In3Zn) 3.41 -0.03 -0.11", "In 15 (5 O) 3.45 -0.01 0.05", "O 122 (In2Ga) 3.51 0.06 -0.02", "Ga 39 (4 O) 3.54 -0.32 -0.01", "O 101 (InGaZn) 3.56 -0.47 0.19", "Zn 52 (4 O) 3.58 0.40 -0.05", "In 10 (6 O) 3.58 -0.22 -0.04", "Zn 65 (4 O) 3.65 0.26 0.07", "Ga 45 (4 O) 3.86 -0.21 -0.18", "Ga 43 (4 O) 3.87 -0.01 -0.26", "Ga 35 (5 O) 3.92 0.12 0.00", "O 95 (Ga2Zn) 4.00 -0.05 -0.09"]}, "initial-state_shifts_in_r²SCAN_of_the_cell's_95_O": {"mean_change_from_the_perfect_film_of_the_15_within_4_Å_eV": -0.14, "greatest_eV": {"here": 0.9, "at_the_same_sites_in_the_perfect_film": 0.64}, "number_over_+0.8_eV": {"here": 1, "at_the_same_sites_in_the_perfect_film": 0}}, "rough_addition_to_the_shifts_beside_the_defect_if_it_were_alone,_with_no_background_or_free_carriers,_as_a_point_charge_in_the_film's_calculated_static_permittivity_eV": -0.2, "mean_seconds_for_one_hole_on_16_vCPUs,_with_the_last_two_starting_from_r²SCAN's_orbitals": {"the start in PBEsol": 279, "r²SCAN": 451, "LAK": 506, "HSE06": 2859}, "run_times": ["r²SCAN ground state, with core levels and field gradients, in VASP, 2 runs (168 atoms): 483 to 1,333 s each on 16 vCPUs (AMD EPYC, Intel Xeon).", "single points with a core hole in r²SCAN, then LAK, then HSE06, in VASP, 4 runs (168 atoms): 3,342 to 5,679 s each on 16 vCPUs (AMD EPYC, Intel Xeon).", "LAK ground state, with core levels and field gradients, in VASP (168 atoms): 673 s on 16 vCPUs (Intel Xeon).", "HSE06 ground state, with core levels and field gradients, in VASP (168 atoms): 3,494 s on 16 vCPUs (AMD EPYC)."]}